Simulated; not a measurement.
{"formula": "AgZnF6", "space_group": "P-31c", "property": "magnetocrystalline anisotropy and orbital moments", "method": {"name": "r²SCAN with spin–orbit coupling, by second variation with a local stand-in for r²SCAN's exchange–correlation kernel in the spins' response", "program": "dft", "known_error": "Our tests hardly cover such a crystal, and so don't give its error."}, "notes": ["These values belong to the calculated collinear order, which may well not be the real one, and another order would have others.", "Orbital moments are means over a site's atoms, within atomic spheres, in second variation, and positive where parallel to the atom's spin.", "With 4d and 5d ions we have set three insulators against measurements, whose sizes are uncertain by a factor of two or three. For SrRu₂O₆ and NaOsO₃ r²SCAN gave the measured easy axis, but a smaller size, by up to about five times, or fifteen with canting left out. For (NH₄)₂ReF₆, with rubidium standing in for its ammonium, it gave about twice the size that a powder's susceptibility suggests, and the other sign.", "The finest k-mesh has 360 points, with 215 empty bands and a smearing of 0.05 eV.", "The anisotropy is for 0 K, and includes the dipolar energy. We haven't tested the orbital moments against measurements.", "The remaining notes are on the crystal's structure and ground state.", "r²SCAN can choose the wrong magnetic order, or give one to a crystal that really has none."], "caution": "Some of these results are doubtful; see the notes after them.", "values": {"anisotropy_constant_MJ_per_m3": 0.037, "anisotropy_energy_meV_per_magnetic_atom": 0.023, "easy_axis": "[1 0 −0.56]", "hard_axis": "[201]", "direction_is_clear_of_the_known_error": false, "orbital_moments_μB": {"spins along [1 0 −0.56]": {"Ag": 0.036, "Zn": 0.0}, "spins along [120]": {"Ag": 0.042, "Zn": 0.002}}}, "structure": {"cell": {"a": 4.95, "c": 9.388}, "sites": [["Ag", "2b", 0, 0, 0], ["Zn", "2c", "1/3", "2/3", 0.25], ["F", "12i", 0.0171, 0.3345, 0.1249]], "relaxed_in": "r²SCAN", "starting_structure": "a calculated one from the Alexandria database"}, "ground_state": {"method": "r²SCAN", "program": "dft", "energy_above_hull_meV_per_atom": 7, "magnetic_order": "antiferromagnetic"}, "notes_on_the_results": {"notes": ["In the calculated order, spins are parallel out to 4.69 Å, and opposed in 2/3 of the Ag–Ag pairs at 4.95 Å and in 2/3 at 6.82 Å. The real crystal's pattern can be another.", "These values may be far off, even in sign, since it is an insulator whose Ag has 4 of one spin's d orbitals, and 3 of the other's, over 80% full.", "Spin–orbit coupling is added to the collinear state by second variation. In r²SCAN the spin moments within atomic spheres are Ag ±0.39; F ±0.18 and ±0.03 μB. Without spin–orbit coupling, and on a rough k-mesh, the gap is about 0.4 eV.", "The easiest direction comes out as [1 0 −0.56]. Spins along [120] cost 0.0229 meV per magnetic atom more, and along [201], the hardest, 0.1983. The barrier between the first two is K = 0.0369 MJ/m³, to within about 0.0009 from the k-points and their smearing. K is less than semilocal functionals usually miss by in an insulator, so which direction is easier isn't settled. The order has less symmetry than the crystal, and this is for the domain whose spins are reversed by the shortest step along [110] and kept by that along a.", "In meV per magnetic atom, the energy along [120] less that along [1 0 −0.56] is made of +0.0203 from spin–orbit coupling in second variation and +0.0026 from the dipolar fields of every atom's moment, an anion's too (without a sample's shape). Half the change in each element's spin–orbit energy is Ag +0.0132, Zn +0.0027, F +0.0025. That splits what two elements cause together equally between them, and would add up to the first part if second order were exact.", "The remaining notes are on the crystal's structure and ground state.", "In its magnetic order, a distortion strains the crystal by up to 1.2% and shifts atoms by up to 0.09 Å, which is averaged out in the structure that is given.", "Without a U, the gap in r²SCAN of a compound with moments on an open d shell can be several times too narrow."]}, "run_times": {"this_property": ["r²SCAN single point with force-theorem magnetic anisotropy, 2 runs (32 atoms, 45 k-points, spin-polarised): 78 s and 5.1 min (360-point k-mesh for the non-self-consistent bands) on 16 vCPUs.", "pymatgen, Ewald sums of magnetic dipoles: 1 s on 4 vCPUs (Intel Xeon).", "Together these used 1.7 vCPU-hours."]}}